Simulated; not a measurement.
{"formula": "CsTl2SbCl6", "space_group": "R3", "property": "Mössbauer parameters", "of": {"nucleus": "121Sb"}, "method": {"name": "r²SCAN+rVV10", "program": "dft", "known_error": "In our tests its isomer shifts missed 16 measured ones by 0.5 mm/s on average, and its quadrupole couplings missed 83 measured ones of various elements, three of them Sb's, by 10% in the median."}, "notes": ["The parameters are for atoms at rest. Velocities are for the γ ray of 37.13 keV. The coupling is eQVzz, for the ground level's tabulated quadrupole moment Q of −543 mb (Stone, IAEA, INDC(NDS)-0833, 2021).", "The isomer shift is against InSb, from the density at the nucleus by a straight line that is fitted to the measured shifts of 16 sites. In our tests that line put InSb itself at +0.47 mm/s, and not at zero. How well it ranks similar crystals hasn't been tested.", "Spin–orbit coupling is left out, which can move the gradients at and beside Tl and Sb. In our tests it moved some heavy elements' by next to nothing, and Bi's in Bi₂Se₃ by over half.", "The remaining notes are on the crystal's structure and ground state.", "Without spin–orbit coupling, the gap in r²SCAN+rVV10 of a halide of Tl or Pb is typically about 10% too narrow.", "With spin–orbit coupling a gap in r²SCAN+rVV10 is usually too narrow, so it needn't be nearer the real one than the gap without."], "caution": "The crystal's structure or ground state is in some doubt; see the notes after the results.", "values": {"sites": {"Sb": {"isomer_shift_mm_per_s": -9.76, "quadrupole_coupling_mm_per_s": 2.48, "Vzz_1e21_V_per_m2": -5.66, "asymmetry": 0, "Vzz_axis": "along c"}}}, "structure": {"cell": {"a": 8.157, "c": 17.595}, "sites": [["Cs", "3a", 0, 0, 0], ["Tl", "3a", 0, 0, 0.2373], ["Tl", "3a", 0, 0, 0.765], ["Sb", "3a", 0, 0, 0.5315], ["Cl", "9b", 0.0491, 0.3384, 0.1287], ["Cl", "9b", 0.0956, 0.6769, 0.2904]], "relaxed_in": "r²SCAN+rVV10", "starting_structure": "a calculated one from the Alexandria database"}, "ground_state": {"method": "r²SCAN+rVV10", "program": "dft", "energy_above_hull_meV_per_atom": 81, "magnetic_order": "none"}, "notes_on_the_results": {"notes": ["By Löwdin's projections, Sb's valence shell holds 1.93 s and 1.93 p electrons, of which the p orbital along the axis of Vzz holds 0.66 electrons, and the two across it 0.63 each on average. These counts move charge from anions to cations, so they compare only between sites with like neighbours, and to about 0.03 electron. In our tests an imbalance of under 0.2 electron followed the gradient poorly. In a few test crystals an s electron was worth about −19 mm/s of shift, and a p electron +1.", "The remaining notes are on the crystal's structure and ground state.", "The crystal's relaxation moved far from the starting structure."]}, "run_times": {"this_property": ["r²SCAN+rVV10 single point with electric field gradients (10 atoms, 5×5×5 k-mesh): 31 s on 4 vCPUs (Intel Xeon).", "r²SCAN+rVV10 single point (10 atoms, 5×5×5 k-mesh): 41 s on 4 vCPUs (Intel Xeon).", "Together these used 4.8 vCPU-minutes."]}}